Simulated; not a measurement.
{"formula": "PbLuF5", "space_group": "C2/c", "property": "relaxed structure and formation energy", "method": {"name": "r²SCAN", "program": "dft", "known_error": "On oxides and halides in our tests, it missed measured formation enthalpies by 0.07 eV per atom and volumes by 1% on average. Its competing phases and elements may have used any of our builds. Put on one zero, their energies agreed within 0.13 meV per atom in nine of ten, but about one magnetic run in fifty ended in another state."}, "notes": ["A learned potential took the relaxation's first steps, and DFT finished it. No distortion of lower symmetry was looked for, except any that an order of spins or orbitals brings, so the crystal may be unstable against one.", "The values with spin–orbit coupling rest on a further run, with no atom moved. All the others leave it out. In our tests on four compounds of Pb, formation energies lay 0.12 eV per atom below measured enthalpies on average without the coupling, and 0.03 below with it.", "The hull is built from a list of measured and predicted phases of these elements, in the same method. Most of those were relaxed by a learned potential and then loosely by DFT, which in a few left the potential's cell as it was.", "Without spin–orbit coupling, which lowers free atoms of Tl, Pb, Bi and Po, the cohesive energy is too high.", "A label such as F1 counts that element's sites, in the structure's order.", "The formation energy is relative to fcc Pb, hcp Lu (ferromagnetic in r²SCAN, unlike the real metal; the moments lower that metal by about 25 meV per Lu atom) and F₂ molecules.", "Our list of phases has no other structure of this formula, so none was compared.", "Without spin–orbit coupling, the gap in r²SCAN of a halide of Tl or Pb is typically about 10% too narrow.", "With spin–orbit coupling a gap in r²SCAN is usually too narrow, so it needn't be nearer the real one than the gap without."], "structure": {"cell": {"a": 4.274, "b": 15.666, "c": 5.698, "beta": 93.03}, "sites": [["Pb", "4e", 0, 0.1748, 0.25], ["Lu", "4e", 0, 0.4254, 0.25], ["F", "4e", 0, 0.8801, 0.25], ["F", "8f", 0.0097, 0.3128, 0.0072], ["F", "8f", 0.2304, 0.4641, 0.5967]], "relaxed_in": "r²SCAN", "before_relaxation": {"source": "a calculated one, made by putting other elements into a structure from the Materials Project or the Crystallography Open Database and relaxing it with the learned potential PET-OMat", "space_group": "C2/c", "cell": {"a": 4.305, "b": 15.802, "c": 5.748, "beta": 93.15}, "sites": [["Pb", "4e", 0, 0.1738, 0.25], ["Lu", "4e", 0, 0.4263, 0.25], ["F", "4e", 0, 0.8834, 0.25], ["F", "8f", 0.0104, 0.3145, 0.0104], ["F", "8f", 0.2261, 0.4643, 0.596]]}}, "values": {"formation_energy_eV_per_atom": -3.62, "energy_above_hull_meV_per_atom": 12, "cohesive_energy_eV_per_atom": 5.27, "band_gap_eV": 5.56, "gap_is_direct": false, "least_direct_gap_eV": 5.73, "density_g_per_cm3": 8.32, "volume_Å3_per_atom": 13.61, "magnetic_order": "none", "formation_energy_with_spin_orbit_eV_per_atom": -3.56, "band_gap_with_spin_orbit_eV": 4.91, "least_direct_gap_with_spin_orbit_eV": 4.99, "dimensions_of_bonding": 3, "is_polar": false, "nearest_neighbours_Å": {"Lu–F": 2.2, "Pb–F": 2.57}, "neighbours": {"Pb": "10 F (8 at 2.57 to 2.63 and 2 at 2.98 Å)", "Lu": "8 F (2 at 2.20, 4 at 2.24 and 2 at 2.25 Å) [LuF₈ square antiprism]", "F1": "2 Lu at 2.25 Å (143° apart) and 2 Pb at 2.98 Å", "F2": "1 Lu at 2.24 Å and 3 Pb (2 at 2.57 and 1 at 2.63 Å)", "F3": "2 Lu at 2.20 and 2.24 Å (112° apart) and 1 Pb at 2.59 Å"}, "shortest_distances_of_other_pairs_Å": {"Lu–Lu": 3.69, "Pb–Lu": 3.81}, "lowest_mixture_of_other_formulas": [{"formula": "Pb4Lu3F17", "space_group": "P1", "share_of_atoms": 0.857, "formation_energy_eV_per_atom": -3.506, "structure_is_by_analogy": true}, {"formula": "LuF3", "space_group": "Pnma", "share_of_atoms": 0.143, "formation_energy_eV_per_atom": -4.392, "structure_is_by_analogy": true}], "energy_above_that_mixture_meV_per_atom": 12}, "notes_on_the_results": {"notes": ["Through its 10 F, Pb shares faces with 2 Lu, edges with 6 Pb and 3 Lu, and corners with 2 Pb and 2 Lu. Through its 8 F, Lu shares faces with 2 Pb, edges with 3 Pb and 2 Lu, and corners with 2 Pb and 2 Lu.", "No moments survive from a start with parallel spins.", "The band gap is indirect, from a point near k = (0.42, 0.94, 0.44) to a point near k = (0.02, 1, 0.36). The least direct gap lies at a point near k = (0.03, 1, 0.35). Here k is in the reciprocal axes of the conventional cell."]}, "run_times": {"relaxation_and_ground_state": ["The learned potential PET-MAD, first guess at the structure, which DFT may not use (14 atoms): 12 s on 4 vCPUs (AMD EPYC).", "r²SCAN single point, 2 runs (14 atoms): 6 s (36 k-points) and 13 s (48 k-points, spin-polarised) on 4 vCPUs (AMD EPYC).", "r²SCAN relaxation (14 atoms, 48 k-points, 7 steps): 16 s on 4 vCPUs (AMD EPYC).", "r²SCAN relaxation (14 atoms, 216 k-points, 2 steps): 11 s on 16 vCPUs (AMD EPYC).", "r²SCAN single point with band energies (14 atoms, 48 k-points, bands at 96 k-points): 27 s on 16 vCPUs (Intel Xeon).", "r²SCAN single point with band energies, 2 runs (14 atoms, 48 k-points): 9 s (bands at 15 k-points) and 11 s (bands at 26 k-points) on 4 vCPUs (AMD EPYC).", "r²SCAN+SOC single point with band energies, 2 runs (14 atoms, 36 k-points): 10 s (bands at 14 k-points) and 11 s (with a search for the band edges over many further k-points) on 16 vCPUs (AMD EPYC).", "Together these used 20 vCPU-minutes."]}}